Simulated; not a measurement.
{"formula": "TiV2Co", "space_group": "Immm", "property": "optical response and colour of a metal", "method": {"name": "r²SCAN", "program": "dft", "known_error": "In our tests on 21 metals, its reflectance near 633 nm missed the measured one by 4 percentage points in the median, but by 19 to 28 in copper, TiN and AuAl₂, and in an earlier test by 38 in VN."}, "notes": ["The spectrum is that of independent particles, without local fields or spin–orbit coupling. The free electrons' damping isn't calculated, but taken as 0.1 eV. The transitions between bands are smeared by 0.1 eV, and their lifetimes, which would smooth peaks and dips, are left out.", "A reflectance is a flat surface's at normal incidence, and the colour is that of its mirror reflection in daylight. They and ε are means over polarisations. The film is free-standing and has that mean ε, and the sunlight is AM1.5G. The sphere is far smaller than the wavelength, and a value for a range is a mean over photon energy. The dip is the lowest clear local minimum from 390 to 750 nm, and its place is only rough.", "These are the figures of the magnetic order that is given, and can change much with that order. The plasma energy and colour can be far off if the moments are false.", "The lowest plasmon is taken as the first energy at which ε₁ rises through zero with an ε₂ under 2, or under 5 if that zero is sharp. The strongest peak of energy loss can lie far higher. Over 8 eV ε₁ often grazes zero, so the plasmon can be many eV wide, and another zero could have counted. Its energy hasn't been tested against measurement.", "The remaining notes are on the crystal's structure and ground state.", "r²SCAN puts the magnetic metals Cr, Fe and Co too low in energy beside many of their compounds, so one that has been made can seem unstable, most of all where that element is among its competing phases.", "r²SCAN can give a metal moments that are too large, or that the real one lacks, and can choose the wrong order."], "structure": {"cell": {"a": 2.979, "b": 4.051, "c": 8.792}, "sites": [["Ti", "2a", 0, 0, 0], ["V", "4j", 0.5, 0, 0.2593], ["Co", "2c", 0.5, 0.5, 0]], "relaxed_in": "r²SCAN", "starting_structure": "a calculated one from the Alexandria database"}, "values": {"unscreened_plasma_energy_of_free_electrons_eV": 4.67, "least_unscreened_plasma_energy_over_polarisations_eV": 3.98, "polarisation_of_plasmon_and_onset": "along a", "lowest_plasmon_eV": 10.2, "interband_onset_eV": null, "reflectance_percent": {"450 nm": 55, "550 nm": 58, "633 nm": 60, "650 nm": 60}, "permittivity_at_633_nm": {"ε1": 1.7, "ε2": 31}, "dip_in_reflectance": {"wavelength_nm": 440, "reflectance_percent": 55}, "interband_ε2": {"0.5 eV": 40, "0.75 eV": 40, "1 eV": 41, "1.25 eV": 38, "1.5 eV": 37, "2 eV": 30, "3 eV": 24, "5 eV": 8.8}, "colour_CIELAB": {"L*": 81, "a*": 0, "b*": 3, "C*": 3}, "sunlight_absorbed_by_an_opaque_piece_percent": 39, "daylight_through_a_10_nm_film_percent": 15, "width_of_hyperbolic_range_eV": 0.0, "absorption_of_a_small_sphere_in_water_um2_per_um3": {"400 to 700 nm": 10, "700 to 1350 nm": 3.6}, "mean_interband_ε2_from_800_to_2500_nm": 39}, "ground_state": {"method": "r²SCAN", "program": "dft", "energy_above_hull_meV_per_atom": 71, "magnetic_order": "ferromagnetic"}, "notes_on_the_results": {"notes": ["The free electrons' plasma energy is 4.67 eV (5.0 along a, 4.9 along b and 4.0 along c). The plasmon is given for light polarised along a, where the crystal conducts best. That polarisation's ε₁ first rises through zero at 0.82 eV, but with an ε₂ of 43 that is too damped to count as a plasmon. The lowest zero that is sharp, or has little loss, is the plasmon at 10.20 eV.", "For light polarised along a, the ε₂ of the transitions between bands is already over 1 at 0.3 eV, the lowest energy that is looked at, so no onset is given. A clear window, in which it stays under 1 just above the plasmon, is looked for only where the plasmon lies under 5 eV.", "At 633 nm, by axis, ε is −1.0 + 29i along a, 1.9 + 33i along b and 4.3 + 30i along c. Depending on the polarisation, it reflects 60% along a, 61% along b and 58% along c, a contrast of 2 points by the unrounded values.", "The absorption of a small sphere of it in water has no strong, clear peak between 0.5 and 5 eV, but rises to 43 μm² per μm³ by 5 eV. The sphere's plasmon needs ε₁ near −3.5 and a small ε₂.", "From 1.65 eV to 2.91 eV, ε₁ is negative for one polarisation and positive for another, and that is the widest of several such stretches. But to count as hyperbolic it has to be larger in size than ε₂ in both, and no such range is 0.05 eV wide. Within that stretch it comes nearest at 2.68 eV, where ε is 0.25 + 23i along a, 1.8 + 25i along b and −1.4 + 20i along c."]}, "run_times": {"this_property": ["r²SCAN single point with independent-particle optics (4 atoms, 4,608 k-points, 67 bands, k·p interpolation between the k-points, spin-polarised): 72 s on 16 vCPUs (AMD EPYC)."]}}